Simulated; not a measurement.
{"formula": "NbNi2Rh6", "space_group": "C2/m", "property": "magnetic ground state among collinear orders", "method": {"name": "r²SCAN", "program": "dft", "known_error": "On metals of V to Ni other than oxides and halides in our tests, it told rightly whether a magnet has a net moment or is an antiferromagnet in 82 of 96, made strong magnets' net moments 14% too large on average, and gave moments to 13 of 22 that have no magnetic order. Its competing phases and elements may have used any of our builds. Put on one zero, their energies agreed within 0.13 meV per atom in nine of ten, but about one magnetic run in fifty ended in another state."}, "notes": ["The moments are spins alone, and a site's is that within a sphere whose radius is about 0.4 of its atom's shortest bond.", "A label such as Rh1 counts that element's sites, in the structure's order.", "Moments that are too large can reverse the polarisation's sign, as they do in iron.", "In our tests r²SCAN made most magnetic metals' net moments too large, a few by over half. A weak moment can be several times too large, and even a large one may not be real."], "caution": "Some of these results are doubtful; see the notes after them.", "structure": {"cell": {"a": 8.391, "b": 3.79, "c": 7.985, "beta": 107.18}, "sites": [["Nb", "2a", 0, 0, 0], ["Ni", "4i", 0.327, 0, 0.774], ["Rh", "4i", 0.006, 0, 0.33], ["Rh", "4i", 0.3358, 0, 0.1153], ["Rh", "4i", 0.3348, 0, 0.4475]], "relaxed_in": "r²SCAN", "starting_structure": "a calculated one from the Alexandria database"}, "values": {"magnetic_order": "ferromagnetic", "kind_of_order_is_decided_in_this_method": false, "net_moment_μB_per_formula_unit": 1.95, "magnetisation_T": 0.19, "site_moments_μB": {"Nb": -0.08, "Ni": 0.57, "Rh1": 0.26, "Rh2": 0.14, "Rh3": 0.11}, "spin_polarisation_at_fermi_level_percent": -11, "list_of_orders": [{"order": "spins opposed in all of the Rh1–Rh1 pairs at 2.75 Å, none of the Ni–Ni pairs at 3.79 Å, none at 3.91 Å and 1/4 at 4.60 Å (0.2 μB on Rh)", "energy_meV_per_magnetic_atom": -3.2}, {"order": "spins opposed in none of the Rh1–Rh1 pairs at 2.75 Å, none of the Ni–Ni pairs at 3.79 Å, all at 3.91 Å and 1/4 at 4.60 Å", "energy_meV_per_magnetic_atom": -1.9}, {"order": "spins opposed in none of the Ni–Ni pairs at 3.79 Å, none at 3.91 Å and 3/4 at 4.60 Å (0.1 μB on Rh)", "energy_meV_per_magnetic_atom": -1.9}, {"order": "parallel spins", "energy_meV_per_magnetic_atom": 0}]}, "ground_state": {"method": "r²SCAN", "program": "dft", "energy_above_hull_meV_per_atom": 75}, "notes_on_the_results": {"notes": ["By their coarse meshes of k-points, the list's energies can be several meV off.", "The polarisation is averaged over about 0.1 eV, and is negative since it favours the minority spin.", "The magnetic order is undecided, since the lowest states are too close to rank with confidence. One of them has opposed spins and no net moment, and the values are for another.", "No state is clearly lower than this one, of those found from 27 collinear starts. The list's distances and energies, per Ni, are from rougher runs with fewer k-points, on the structure relaxed from parallel spins. With the two compared states relaxed and with the full k-points, the best other state lies 0.6 meV per Ni lower. That is so slight that parallel spins are shown by convention. The list leaves out further states, from +7.8 up."]}}